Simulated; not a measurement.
{"subject": "A step of wet etching: the Si–H bond of Si(SiH₃)₂F–H, attacked in water by H₂O₂ with NH₃, as an oxidant, with 3 further water molecules", "context": "The cluster is a free molecule that stands for one site of silicon, with no lattice to hold it. The etchant is met in the SC-1 clean. Clusters and etchants are crossed systematically, so this needn't be a workable etch, and one step's rate isn't a film's etch rate.", "cluster_smiles": "F[Si:1]([SiH3])([SiH3])[H:2]", "etchant_smiles": "[OH:3][OH:4].N", "numbered_atoms": "1 is the centre, 2 leaves it, and 3 or an atom like it attacks, and parts from 4. Protons on N, O, S and halogens are free to move, so the names are of the starting forms.", "total_charge": 0, "method": {"search": "A learned potential (OrbMol-v2), with a correction for the solvent that we fitted to DFT, searched at random for the complexes, intermediates and saddles, with protons passing directly or by way of the other molecules. It kept only paths on which the named etchant breaks the named bond, though a water may bind the centre too, and which leave the cluster's other bonds whole. So an attack by another of the molecules, on another bond or on a capping group may be faster. Most of that search ran on a quicker network that we taught to copy the potential, which then refined the lowest. A further search sought only a 1,2-shift, in which the oxidant's O binds one end of the bond, and the other end moves on to it as the oxidant splits. All structures are closed shells, so no path by way of radicals, or of the solid's own electrons and holes, was searched.", "structures_and_vibrations": "B3LYP-D4 in PySCF, in a C-PCM continuum of water with SMD's radii (but at least 2 Å for metals), then converged the lowest candidates, followed each saddle downhill to both its ends by relaxations in short steps, and gave the vibrations, by differences of its forces. Its basis is def2-SVP on H to F, and def2-TZVP on heavier atoms without the main groups' f functions, with diffuse functions on N, chalcogens and halogens. Every structure, vibration and energy here is from DFT or beyond. ", "energies": "Final energies are single points by PySCF, in the def2-TZVPD basis with density fitting, in SMD's continuum of water at 25 °C, with SMD18's radii for Br and I and at least 2 Å for each metal. Elements past Kr have def2's scalar-relativistic core potentials, and there is no other relativity, no spin–orbit coupling and no counterpoise correction. The second continuum is C-PCM, with 1.2 times the van der Waals radii (1.32 Å for H, and at least 2.4 Å for metals) and no surface tensions. The values in a vacuum are on the same structures. There most ions with two or more negative charges don't bind their last electrons, which only the basis holds in. CCSD(T) is a composite estimate of its basis limit in a vacuum, with ωB97M-V's solvation energy added: Hartree–Fock in quadruple zeta, MP2's correlation extrapolated from triple and quadruple zeta (both by PySCF), and Psi4's DLPNO-CCSD(T) less its local MP2 in triple zeta, with its normal cut-offs, but for a tight one on pairs and looser ones on triples. The bases are jun-cc-pV(n+d)Z for H, B to F and Al to Cl, cc-pwCVnZ for the d block, and aug-cc-pwCVnZ less its highest diffuse shell for the heavier p block, with core potentials from Cu on. The d block's outer cores and the heavier p block's d shells are correlated, and other cores are frozen. On 14 small reactions of ours, the local approximation was 0.014 eV (0.6% of their mean size) from canonical CCSD(T) on average, and at most 0.04 eV (3%), and bound every complex a little too weakly.", "charges_and_bond_orders": "Charges, Wiberg's bond orders (both in intrinsic atomic orbitals) and frontier levels are ωB97M-V's in SMD. Atoms are numbered by their lines in that point's own structure, and angles are in degrees.", "free_energies": "A free energy adds to each method's energy the zero-point and thermal terms of a rigid rotor and harmonic oscillator, with Grimme's free-rotor entropy for soft modes, at 1 mol/L. Each state is the lowest arrangement that was found for it, with no symmetry number or entropy of conformers, so values are for one bond. Changes of conformer and of hydrogen bonds, the moves of protons away from an intermediate's centre or within the reactants' and products' complexes, and a metal's uptake of water are all taken to be fast.", "barriers_and_rates": "The barrier is the largest rise in free energy along the path, from the separate reactants, their complex, or any intermediate that is reached before that rise's top. B3LYP-D4, with estimated thermal terms, judges which minima off the path are so reached. But where such a minimum seemed deep enough to raise the barrier, and its way in lay within about 30 kJ/mol of that top, ωB97M-V at 25 °C settles it for all methods. Every method's barrier is along the path that is lowest by ωB97M-V, which needn't be its own lowest. Rates are Eyring's, with no tunnelling or recrossing. The continuum is that of pure water at 25 °C at every temperature, which is a rough stand-in for a hot or concentrated bath, and its own entropy is counted in the energy. Bringing molecules together costs a gas's entropy here, so a barrier from the separate reactants probably grows too fast with temperature, by roughly 15 kJ/mol in 100 K, and these rates give no reliable activation energy."}, "known_errors": "These calculations missed their check against measurements, in every method. On 31 measured rates of molecules in water, ωB97M-V's barriers are 13 kJ/mol (17%) off on average, which is over a hundredfold in rate. It orders 49 of 53 clearly different pairs of molecules' rates rightly, but its differences are about as far off as the measured ones are large. Against 19 etch rates of Si, Ge and their compounds, each taken as one site's barrier, it's 27 kJ/mol (30%) off, and orders only 16 of 21 clear pairs rightly, so it doesn't predict selectivities. Its 22 activation energies are 30 kJ/mol (51%) too low on average. No molecule tested an oxidation, fluoride's attack on Si, or any bond of Si or Ge but Si–O, and nothing tested HfO₂, ZrO₂, a low-k film or any III–V compound but AlN. For Si–Si and Si–H bonds, ωB97M-V's barriers are 4 kJ/mol (5%) off on average against five etch rates of silicon, in baths with no oxidant. In our oxidations by peroxides, ωB97M-V is on average 14 kJ/mol (about 12% of the barrier) above CCSD(T) at 100 highest saddles whose O–O is over 1.7 Å, by up to 49, but on average level with it at 292 shorter ones. So a barrier with a long O–O is probably too high, and its choice between two mechanisms with unlike O–O lengths is unreliable. The products' complex is the lowest oxidised form that was found, which may lie further steps beyond the last saddle. In our own tests, three new searches in place of the one, with an earlier and less thorough way of following them up, moved 102 barriers by 4 kJ/mol (6%) on average, 13 of them by over 10, and by at most 26. Converging and vibrating the structures again in a triple-zeta basis on every atom moved 21 smaller cases' barriers by 1.2 kJ/mol (1.4%) on average, and by at most 4. The forces leave out the grid's response. Adding it, on a finer grid, moved 34 structures' free energies by 0.3 kJ/mol on average (0.4% of a typical barrier), and by at most 3.", "separate_reactants": {"about": "The zero of every level is the cluster alone at 1 mol/L, and the etchant together with its waters at 1 mol/L, each in the continuum. That leaves out the coming together of NH₃ and H₂O₂ from a dilute bath, whose free energy is +3 kJ/mol by ωB97M-V at 1 mol/L, from three waters round each.", "cluster": {"centre": "Si2", "centre's_charge": 0.74, "centre's_neighbours": [{"atoms": "Si2–H5", "group": "H, which leaves", "length_ang": 1.486, "bond_order": 0.92, "charge": -0.14}, {"atoms": "Si2–F1", "group": "F", "length_ang": 1.648, "bond_order": 0.59, "charge": -0.6, "hydrogen_bonds_accepted": 0, "angle_from_the_leaving_atom": 106}, {"atoms": "Si2–Si3", "group": "SiH₃", "length_ang": 2.352, "bond_order": 0.97, "charge": 0.37, "angle_from_the_leaving_atom": 111}, {"atoms": "Si2–Si4", "group": "SiH₃", "length_ang": 2.352, "bond_order": 0.97, "charge": 0.37, "angle_from_the_leaving_atom": 110}], "highest_filled_eV": -9.706, "lowest_empty_eV": 0.716}, "etchant_with_its_waters": {"molecules": "H₂O₂ + NH₃ + 3 H₂O", "highest_filled_eV": -10.094}}, "mechanism": "oxidation in several steps", "lowest_path_found": [{"point": "the reactants' complex", "molecules": "Si₃H₇F + H₂O₂ + NH₃ + 3 H₂O", "free_energy_at_25_C_kJ_per_mol": {"ωB97M-V": 21.5, "PBE0-D3(BJ)": 26.7, "r²SCAN-D4": 22.7, "LC-ωPBE-D3(BJ)": 24.6, "ωB97M-V in C-PCM": 21.2}, "energy_without_thermal_terms_by_ωB97M-V_kJ_per_mol": -32.6, "centre": "Si2", "centre's_charge": 0.72, "centre's_neighbours": [{"atoms": "Si2–H5", "group": "H, which leaves", "length_ang": 1.479, "bond_order": 0.92, "charge": -0.15}, {"atoms": "Si2–F1", "group": "F", "length_ang": 1.676, "bond_order": 0.54, "charge": -0.62, "hydrogen_bonds_accepted": 0, "angle_from_the_leaving_atom": 101}, {"atoms": "Si2–Si3", "group": "SiH₃", "length_ang": 2.352, "bond_order": 0.97, "charge": 0.37, "angle_from_the_leaving_atom": 115}, {"atoms": "Si2–Si4", "group": "SiH₃", "length_ang": 2.353, "bond_order": 0.97, "charge": 0.38, "angle_from_the_leaving_atom": 117}]}, {"point": "held point 1", "what": "No lower saddle was found for this part, in which Si2–O6 forms and H18 moves from O6 to N8. In its place this is the structure relaxed with Si2–O6 held apart, from which DFT falls to the bonded side when it's let go.", "force_left_on_that_bond_eV_per_ang": 0.07, "free_energy_at_25_C_kJ_per_mol": {"ωB97M-V": 32.6, "PBE0-D3(BJ)": 36.7, "r²SCAN-D4": 33.2, "LC-ωPBE-D3(BJ)": 34.6, "ωB97M-V in C-PCM": 40.0}, "energy_without_thermal_terms_by_ωB97M-V_kJ_per_mol": -17.6, "centre": "Si2", "centre's_charge": 0.72, "centre's_neighbours": [{"atoms": "Si2–H5", "group": "H, which leaves", "length_ang": 1.487, "bond_order": 0.92, "charge": -0.15}, {"atoms": "Si2–F1", "group": "F", "length_ang": 1.652, "bond_order": 0.59, "charge": -0.6, "hydrogen_bonds_accepted": 0, "angle_from_the_leaving_atom": 105}, {"atoms": "Si2–Si3", "group": "SiH₃", "length_ang": 2.355, "bond_order": 0.97, "charge": 0.37, "angle_from_the_leaving_atom": 111}, {"atoms": "Si2–Si4", "group": "SiH₃", "length_ang": 2.355, "bond_order": 0.97, "charge": 0.38, "angle_from_the_leaving_atom": 111}, {"atoms": "Si2–O6", "group": "OH(O)", "length_ang": 3.368, "bond_order": 0, "charge": -0.42, "hydrogen_bonds_accepted": 1, "angle_from_the_leaving_atom": 87}]}, {"point": "intermediate 1", "what": "an adduct", "molecules": "Si₃H₈O₂F⁻ + NH₄⁺ + 3 H₂O", "free_energy_at_25_C_kJ_per_mol": {"ωB97M-V": 0.9, "PBE0-D3(BJ)": 5.8, "r²SCAN-D4": -1.6, "LC-ωPBE-D3(BJ)": 3.8, "ωB97M-V in C-PCM": 5.8}, "energy_without_thermal_terms_by_ωB97M-V_kJ_per_mol": -67.4, "centre": "Si2", "centre's_charge": 0.77, "centre's_neighbours": [{"atoms": "Si2–H5", "group": "H, which leaves", "length_ang": 1.49, "bond_order": 0.9, "charge": -0.18}, {"atoms": "Si2–F1", "group": "F", "length_ang": 1.777, "bond_order": 0.41, "charge": -0.68, "hydrogen_bonds_accepted": 0, "angle_from_the_leaving_atom": 91}, {"atoms": "Si2–Si3", "group": "SiH₃", "length_ang": 2.356, "bond_order": 0.95, "charge": 0.33, "angle_from_the_leaving_atom": 119}, {"atoms": "Si2–Si4", "group": "SiH₃", "length_ang": 2.366, "bond_order": 0.92, "charge": 0.32, "angle_from_the_leaving_atom": 123}, {"atoms": "Si2–O6", "group": "O(O)", "length_ang": 1.885, "bond_order": 0.43, "charge": -0.52, "hydrogen_bonds_accepted": 2, "angle_from_the_leaving_atom": 89}]}, {"point": "saddle 1", "what": "Between the two ends of its descents, H5–O7 forms, Si2–H5 breaks and O6–O7 breaks.", "unstable_mode_per_cm": "644i", "that_mode_mostly_changes": ["H5–O7", "O6–O7"], "free_energy_at_25_C_kJ_per_mol": {"ωB97M-V": 67.6, "PBE0-D3(BJ)": 51.2, "r²SCAN-D4": 16.3, "LC-ωPBE-D3(BJ)": 87.4, "ωB97M-V in C-PCM": 69.7}, "energy_without_thermal_terms_by_ωB97M-V_kJ_per_mol": 8.8, "centre": "Si2", "centre's_charge": 0.91, "centre's_neighbours": [{"atoms": "Si2–H5", "group": "H, which leaves", "length_ang": 1.617, "bond_order": 0.53, "charge": -0.16}, {"atoms": "Si2–F1", "group": "F", "length_ang": 1.693, "bond_order": 0.49, "charge": -0.63, "hydrogen_bonds_accepted": 0, "angle_from_the_leaving_atom": 159}, {"atoms": "Si2–Si3", "group": "SiH₃", "length_ang": 2.351, "bond_order": 0.93, "charge": 0.31, "angle_from_the_leaving_atom": 92}, {"atoms": "Si2–Si4", "group": "SiH₃", "length_ang": 2.356, "bond_order": 0.92, "charge": 0.32, "angle_from_the_leaving_atom": 91}, {"atoms": "Si2–O7", "group": "O(O)", "length_ang": 1.719, "bond_order": 0.64, "charge": -0.56, "hydrogen_bonds_accepted": 1, "angle_from_the_leaving_atom": 62}], "other_changing_bonds": [{"atoms": "H5–O7", "length_ang": 1.726, "bond_order": 0.21}, {"atoms": "O6–O7", "length_ang": 1.703, "bond_order": 0.7}]}, {"point": "the products' complex", "molecules": "Si₃H₆OF⁻ + NH₄⁺ + 4 H₂O", "free_energy_at_25_C_kJ_per_mol": {"ωB97M-V": -422.1, "PBE0-D3(BJ)": -422.3, "r²SCAN-D4": -425.9, "LC-ωPBE-D3(BJ)": -424.0, "ωB97M-V in C-PCM": -418.6}, "energy_without_thermal_terms_by_ωB97M-V_kJ_per_mol": -487.8, "centre": "Si2", "centre's_charge": 1.13, "centre's_neighbours": [{"atoms": "Si2–H5", "group": "H(O), which leaves", "length_ang": 2.818, "bond_order": 0, "charge": 0.38}, {"atoms": "Si2–F1", "group": "F", "length_ang": 1.658, "bond_order": 0.56, "charge": -0.61, "hydrogen_bonds_accepted": 0}, {"atoms": "Si2–Si3", "group": "SiH₃", "length_ang": 2.365, "bond_order": 0.91, "charge": 0.29}, {"atoms": "Si2–Si4", "group": "SiH₃", "length_ang": 2.366, "bond_order": 0.91, "charge": 0.29}, {"atoms": "Si2–O6", "group": "O", "length_ang": 1.598, "bond_order": 0.96, "charge": -1.03, "hydrogen_bonds_accepted": 2}]}], "barrier": {"at_25_C_kJ_per_mol": {"ωB97M-V": 67.6, "PBE0-D3(BJ)": 51.2, "r²SCAN-D4": 33.2, "LC-ωPBE-D3(BJ)": 87.4, "ωB97M-V in C-PCM": 69.7}, "range_over_the_methods_kJ_per_mol": 54.2, "that_range_as_percent_of_ωB97M-V's_barrier": 80, "by_ωB97M-V_it_runs": "from the separate reactants to saddle 1", "its_parts_by_ωB97M-V_kJ_per_mol": {"energy_in_a_vacuum": 16.2, "the_continuum": -7.4, "zero_point_energy": 3.6, "thermal_enthalpy": 0.3, "minus_T_times_entropy": 54.8}, "the_same_rise_by_the_structures'_B3LYP-D4_kJ_per_mol": 57.1}, "rates": [{"celsius": 25, "barrier_by_ωB97M-V_kJ_per_mol": 67.6, "log10_of_the_rate_per_second_with_1_mol_per_L_of_etchant_with_its_parts_together": {"ωB97M-V": 1.0, "PBE0-D3(BJ)": 3.8, "r²SCAN-D4": 7.0, "LC-ωPBE-D3(BJ)": -2.5, "ωB97M-V in C-PCM": 0.6}}, {"celsius": 80, "barrier_by_ωB97M-V_kJ_per_mol": 77.9, "log10_of_the_rate_per_second_with_1_mol_per_L_of_etchant_with_its_parts_together": {"ωB97M-V": 1.3, "PBE0-D3(BJ)": 3.8, "r²SCAN-D4": 6.6, "LC-ωPBE-D3(BJ)": -1.6, "ωB97M-V in C-PCM": 1.0}}], "other_minima": [{"point": "intermediate 2", "what": "an adduct", "molecules": "Si₃H₉O₂F + NH₃ + 3 H₂O", "free_energy_at_25_C_kJ_per_mol": {"ωB97M-V": 21.6, "PBE0-D3(BJ)": 26.3, "r²SCAN-D4": 21.2, "LC-ωPBE-D3(BJ)": 24.7, "ωB97M-V in C-PCM": 24.5}, "energy_without_thermal_terms_by_ωB97M-V_kJ_per_mol": -34.9, "centre": "Si2", "centre's_charge": 0.72, "centre's_neighbours": [{"atoms": "Si2–H5", "group": "H, which leaves", "length_ang": 1.48, "bond_order": 0.92, "charge": -0.15}, {"atoms": "Si2–F1", "group": "F", "length_ang": 1.681, "bond_order": 0.53, "charge": -0.63, "hydrogen_bonds_accepted": 0, "angle_from_the_leaving_atom": 100}, {"atoms": "Si2–Si3", "group": "SiH₃", "length_ang": 2.35, "bond_order": 0.97, "charge": 0.37, "angle_from_the_leaving_atom": 115}, {"atoms": "Si2–Si4", "group": "SiH₃", "length_ang": 2.348, "bond_order": 0.97, "charge": 0.36, "angle_from_the_leaving_atom": 115}, {"atoms": "Si2–O7", "group": "OH(O)", "length_ang": 2.436, "bond_order": 0.15, "charge": -0.43, "hydrogen_bonds_accepted": 0, "angle_from_the_leaving_atom": 77}]}], "ways_into_side_wells": [{"from": "the reactants' complex", "to": "intermediate 2", "point": "held point 2", "what": "No lower saddle was found for this part, in which Si2–O7 forms. In its place this is the structure relaxed with Si2–O7 held apart, from which DFT falls to the bonded side when it's let go.", "force_left_on_that_bond_eV_per_ang": 0.13, "free_energy_at_25_C_kJ_per_mol": {"ωB97M-V": 32.8, "PBE0-D3(BJ)": 37.3, "r²SCAN-D4": 33.6, "LC-ωPBE-D3(BJ)": 36.2, "ωB97M-V in C-PCM": 37.5}, "energy_without_thermal_terms_by_ωB97M-V_kJ_per_mol": -22.0, "centre": "Si2", "centre's_charge": 0.73, "centre's_neighbours": [{"atoms": "Si2–H5", "group": "H, which leaves", "length_ang": 1.484, "bond_order": 0.92, "charge": -0.14}, {"atoms": "Si2–F1", "group": "F", "length_ang": 1.653, "bond_order": 0.59, "charge": -0.6, "hydrogen_bonds_accepted": 0, "angle_from_the_leaving_atom": 105}, {"atoms": "Si2–Si3", "group": "SiH₃", "length_ang": 2.359, "bond_order": 0.97, "charge": 0.37, "angle_from_the_leaving_atom": 112}, {"atoms": "Si2–Si4", "group": "SiH₃", "length_ang": 2.358, "bond_order": 0.97, "charge": 0.37, "angle_from_the_leaving_atom": 111}, {"atoms": "Si2–O7", "group": "OH(O)", "length_ang": 3.366, "bond_order": 0, "charge": -0.46, "hydrogen_bonds_accepted": 0, "angle_from_the_leaving_atom": 76}]}], "net_reaction": {"about": "That bond's reaction with the neutral reagent, between separate molecules in the continuum with no explicit water, each at 1 mol/L but for water, which is pure. The path's own products may differ from these, as by taking up water. Against eight measured equilibria, ωB97M-V's net reactions are 28 kJ/mol (109%) too favourable for the four in which HF replaces a borate's OH, and 6 (47%) off on average for the rest.", "smiles": "F[SiH]([SiH3])[SiH3] + OO >> O + O[Si](F)([SiH3])[SiH3]", "free_energy_at_25_C_kJ_per_mol": {"ωB97M-V": -432.6, "PBE0-D3(BJ)": -425.4, "r²SCAN-D4": -428.9, "LC-ωPBE-D3(BJ)": -432.9, "CCSD(T)": -443.4, "ωB97M-V in C-PCM": -430.2}, "energy_without_thermal_terms_by_ωB97M-V_kJ_per_mol": -450.7}, "other_saddles_or_held_points": {"about": "These are the structures' own B3LYP-D4 energies, with no thermal terms, above the reactants' complex. None is on the paths above.", "list": [{"between": ["intermediate 1", "a side reaction's product"], "is_a_saddle": true, "energy_kJ_per_mol": 10.5, "changing_bonds_ang": ["Si–Si 2.49", "Si–O 2.94", "Si–O 2.32", "O–O 1.72"]}, {"between": ["the reactants' complex", "the products' complex"], "is_a_saddle": true, "energy_kJ_per_mol": 149.6, "changing_bonds_ang": ["Si–H 1.64", "Si–O 2.80", "H–O 1.27", "O–O 1.84"]}]}, "starts_in_the_search": 10127, "series": ["Si–H, with F or SiH₃ on the centre, in which what changes is the number of SiH₃ groups on the centre", "MF–H with two M′H₃ groups, in which what changes is the elements M and M′", "Si(SiH₃)₂F–H with each etchant"], "structures_ang": {"the separate cluster": ["F -0.343 1.756 -1.430", "Si 0.253 0.349 -0.811", "Si -1.535 -1.158 -0.560", "Si 1.355 0.847 1.206", "H 1.220 -0.153 -1.822", "H -0.989 -2.445 -0.057", "H -2.519 -0.628 0.420", "H -2.216 -1.387 -1.861", "H 1.949 -0.410 1.734", "H 0.391 1.387 2.200", "H 2.435 1.843 0.982"], "the reactants' complex": ["F 0.737 1.229 3.559", "Si 0.145 0.819 2.045", "Si -1.053 2.733 1.388", "Si -1.168 -1.072 2.533", "H 1.404 0.576 1.308", "O -0.368 -1.160 -0.482", "O -0.641 0.240 -0.294", "N -2.208 -1.858 -2.223", "O 3.412 0.497 -1.258", "O 0.971 1.423 -2.011", "O 2.290 -1.824 -0.371", "H -2.510 2.439 1.352", "H -0.639 3.201 0.038", "H -0.832 3.845 2.352", "H -0.416 -2.347 2.407", "H -2.394 -1.136 1.700", "H -1.597 -0.952 3.956", "H -1.090 -1.448 -1.176", "H -0.028 0.689 -0.957", "H -3.140 -1.567 -1.918", "H -2.247 -2.871 -2.367", "H -2.053 -1.436 -3.143", "H 3.078 -0.368 -0.904", "H 3.777 0.961 -0.490", "H 0.909 2.380 -1.868", "H 1.894 1.175 -1.742", "H 1.328 -1.611 -0.447", "H 2.437 -2.557 -0.987"], "held point 1": ["F 1.319 2.839 -3.211", "Si 0.924 1.743 -2.040", "Si 0.737 2.951 -0.027", "Si -1.021 0.632 -2.767", "H 2.080 0.810 -1.985", "O -0.467 -0.091 0.418", "O -1.349 -1.221 0.262", "N 1.919 -1.190 0.422", "O -0.224 -3.334 -1.193", "O -1.849 -1.772 2.862", "O -1.086 0.870 2.944", "H -0.672 3.339 0.231", "H 1.240 2.141 1.110", "H 1.560 4.187 -0.131", "H -1.251 0.985 -4.196", "H -0.855 -0.839 -2.673", "H -2.209 1.054 -1.985", "H 0.480 -0.530 0.431", "H -1.533 -1.498 1.204", "H 2.638 -0.555 0.777", "H 2.204 -1.464 -0.521", "H 1.954 -2.034 0.998", "H -0.109 -2.982 -2.089", "H -0.589 -2.576 -0.684", "H -1.571 -0.866 3.136", "H -1.201 -2.371 3.264", "H -0.789 0.647 2.029", "H -0.278 1.124 3.415"], "intermediate 1": ["F -1.211 2.377 2.742", "Si -0.440 1.502 1.401", "Si -0.980 3.213 -0.126", "Si -1.981 -0.265 1.723", "H 0.876 1.555 2.098", "O 0.337 0.432 0.057", "O 1.467 1.111 -0.563", "N -0.900 -0.535 -2.189", "O 1.295 -2.072 0.454", "O 0.073 -3.156 -1.777", "O 3.497 -0.362 0.566", "H -2.344 3.758 0.140", "H -0.051 4.379 -0.037", "H -0.969 2.761 -1.547", "H -1.772 -0.913 3.051", "H -3.372 0.272 1.728", "H -1.939 -1.350 0.703", "H -0.488 -0.076 -1.333", "H 2.243 0.667 -0.131", "H -0.598 -1.537 -2.187", "H -0.564 -0.068 -3.037", "H -1.923 -0.477 -2.158", "H 0.863 -1.180 0.376", "H 0.963 -2.449 1.283", "H 0.573 -2.876 -0.972", "H 0.746 -3.479 -2.396", "H 3.712 -0.103 1.475", "H 2.886 -1.128 0.656"], "saddle 1": ["F 1.683 -0.196 1.792", "Si 1.694 0.658 0.330", "Si 2.263 -1.045 -1.188", "Si 3.426 2.167 0.851", "H 1.170 1.629 -0.852", "O -0.965 0.495 1.573", "O 0.043 1.136 0.359", "N -1.952 0.353 -1.504", "O -3.478 1.226 0.784", "O -0.830 -2.182 1.191", "O -1.799 -2.460 -1.338", "H 1.056 -1.521 -1.921", "H 2.905 -2.240 -0.570", "H 3.209 -0.506 -2.206", "H 2.876 3.388 1.509", "H 4.477 1.620 1.758", "H 4.103 2.613 -0.400", "H -0.528 0.858 2.362", "H -2.755 0.665 -0.925", "H -1.951 -0.692 -1.560", "H -1.998 0.766 -2.440", "H -1.094 0.664 -1.007", "H -4.113 0.614 1.184", "H -2.608 1.001 1.198", "H 0.086 -2.470 1.320", "H -0.824 -1.206 1.375", "H -1.437 -2.434 -0.414", "H -2.659 -2.900 -1.260"], "the products' complex": ["F -2.342 1.530 -0.025", "Si -1.281 0.860 -1.110", "Si -2.644 -0.478 -2.504", "Si -0.352 2.719 -2.239", "H 1.422 0.412 -0.453", "O -0.177 0.009 -0.329", "O -0.181 -2.633 -0.089", "N 0.214 0.030 2.384", "O 2.384 0.693 -0.467", "O 2.978 0.795 2.195", "O -0.042 -2.822 2.633", "H -3.249 -1.604 -1.737", "H -1.834 -1.063 -3.608", "H -3.750 0.307 -3.119", "H -1.404 3.550 -2.889", "H 0.586 2.264 -3.303", "H 0.407 3.593 -1.301", "H 0.137 -0.969 2.666", "H -1.015 -2.970 -0.450", "H 1.194 0.358 2.509", "H -0.426 0.605 2.938", "H -0.022 0.095 1.356", "H 2.845 0.007 -0.970", "H -0.217 -1.640 -0.220", "H 3.227 1.705 2.417", "H 2.856 0.791 1.211", "H -0.088 -2.849 1.642", "H 0.773 -3.295 2.861"], "intermediate 2": ["F -0.946 -2.419 3.842", "Si -0.776 -1.465 2.469", "Si -2.683 -2.033 1.219", "Si 1.305 -2.138 1.615", "H -0.800 -0.115 3.076", "O 0.158 1.187 0.768", "O -0.642 0.012 0.536", "N 0.086 -0.733 -1.836", "O 0.879 2.567 -2.689", "O 2.444 1.257 -0.833", "O -1.073 2.941 -0.810", "H -3.707 -0.955 1.288", "H -2.339 -2.257 -0.209", "H -3.298 -3.283 1.745", "H 1.935 -3.163 2.493", "H 1.138 -2.738 0.265", "H 2.242 -0.991 1.503", "H -0.346 1.893 0.266", "H -0.338 -0.313 -0.432", "H -0.321 -1.633 -2.100", "H -0.206 -0.050 -2.540", "H 1.101 -0.824 -1.914", "H 1.318 3.363 -3.024", "H 1.537 2.141 -2.085", "H 1.709 1.169 -0.182", "H 3.108 1.804 -0.389", "H -1.080 3.860 -0.501", "H -0.403 2.914 -1.540"], "held point 2": ["F 1.090 -2.190 3.658", "Si 0.412 -1.635 2.257", "Si -1.509 -0.420 2.887", "Si -0.023 -3.515 0.902", "H 1.454 -0.766 1.656", "O -1.319 0.553 -0.422", "O -0.893 -0.792 -0.729", "N 1.622 -0.401 -1.483", "O 1.075 2.863 -2.211", "O 0.777 2.144 0.432", "O -1.319 1.696 -2.846", "H -1.284 1.046 2.806", "H -2.669 -0.788 2.039", "H -1.827 -0.770 4.298", "H 0.532 -4.728 1.564", "H -1.484 -3.707 0.723", "H 0.619 -3.371 -0.429", "H -1.433 0.966 -1.326", "H 0.091 -0.659 -1.017", "H 2.007 -1.162 -2.047", "H 1.707 0.456 -2.034", "H 2.234 -0.293 -0.671", "H 1.147 3.822 -2.329", "H 1.030 2.721 -1.233", "H 0.019 1.543 0.236", "H 0.415 2.820 1.025", "H -1.998 2.371 -2.997", "H -0.476 2.199 -2.708"]}, "run_times": ["search by a learned potential (OrbMol-v2) plus a model of solvation, 3 runs (28 atoms): 429 to 1,139 s each on 32 vCPUs (AMD EPYC).", "convergence of saddles, with the descents to their ends, by B3LYP-D4 in C-PCM water, in PySCF, 10 runs (28 atoms): 80 to 1,169 s each on 8 vCPUs (AMD EPYC, Intel Xeon).", "relaxation of the lowest candidates by B3LYP-D4 in C-PCM water, in PySCF, 5 runs (28 atoms): 288 to 809 s each on 8 vCPUs (AMD EPYC).", "vibrations by B3LYP-D4 in C-PCM water, in PySCF, 11 runs (17 to 28 atoms): 131 to 1,402 s each on 16 vCPUs (AMD EPYC, Intel Xeon).", "def2-TZVPD single points in PySCF, in four functionals in SMD water, and in ωB97M-V also in C-PCM and a vacuum, 15 runs (3 to 28 atoms): 18 to 1,240 s each on 4 vCPUs (AMD EPYC, Intel Xeon).", "search by a learned potential (OrbMol-v2) plus a model of solvation, 4 runs (11 to 17 atoms): 21 to 508 s each on 16 vCPUs (AMD EPYC, Intel Xeon).", "relaxation of the lowest candidates by B3LYP-D4 in C-PCM water, in PySCF, 9 runs (3 to 17 atoms): 17 to 203 s each on 4 vCPUs (AMD EPYC).", "vibrations by B3LYP-D4 in C-PCM water, in PySCF, 4 runs (3 to 12 atoms): 7 to 212 s each on 4 vCPUs (AMD EPYC).", "search by a learned potential (OrbMol-v2) plus a model of solvation, 2 runs (3 to 4 atoms): 10 to 60 s each on 4 vCPUs (AMD EPYC)."]}